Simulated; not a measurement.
{"step": "W(CO)2* → W(CO)* + CO*", "face": "tetragonal WSi₂(112)", "about": "Part of a network of reactions for the thermal atomic layer deposition of WSi2 on itself. The slab was cut from the crystal at rev-vdW-DF2's lattice (a = 3.226, c = 7.858 Å), and is 8.4 Å thick, with its lowest 57% of atoms held and Si outermost. In rev-vdW-DF2 it had the lowest surface energy of 19 endings of 9 low-index faces that aren't polar, each in its smallest cell, at chemical potentials midway between those of the film's equilibria with its two neighbouring solids. In rev-vdW-DF2's tests of this slab with Cl, CO and an adatom, a finer k-mesh than the energies' moved an energy of adsorption by up to 0.005 eV (0.3%), a wider cell (where the site was the same) by 0.04 eV (2.4%), and more held layers by 0.09 eV (5.5%), where the percentages are of those energies' mean size. Its outer atoms shift off their symmetric places, in patterns that lie within 0.02 eV a cell of one another. The film is taken to be this form of the crystal, though it may grow in another, or be amorphous.", "method": "Plane-wave PAW DFT in our DFT code. rev-vdW-DF2 made the structures and vibrations, from starts that learned potentials proposed, and r²SCAN+rVV10, optB88-vdW and RPBE are single points on those structures. optB88-vdW is close kin to rev-vdW-DF2, so their agreement shows little, and RPBE has no dispersion, so it binds large fragments too weakly. A star marks what is adsorbed. Each fragment is alone in its cell on a clean face, where a film that grows is crowded and rough. Energies are electronic, with no zero-point energy unless they say so. The slab is W24Si60, with its lowest 48 atoms held, in a cell of 1.24 nm² by 25 Å, with a dipole correction. Its k-mesh is 2×2 shifted for structures and 3×3 for energies, which are extrapolated from a Gaussian smearing of 0.2 eV. Each energy had a search for lower electronic states. rev-vdW-DF2's also tested for a magnet, and the other methods have spin only where it found one. Wavenumbers are with the slab held still, so by the reduced mass the stretch of a bond to one of its atoms is too low, by up to about half where that atom is much the lighter. Reactants and products are each at their lowest found, and apart, from runs that aren't among those timed here. Atoms count as bonded within 1.22 times the sum of their covalent radii plus 0.1 Å, and hollows of different stacking aren't told apart.", "search": "The learned potential PET-MAD began 18 scans and 40 guesses with the bonds half made, and refined the lowest, which it also tried at 24 other places. Another learned potential climbed from 32 copies of the lowest tops. DFT tried 2 of the lowest paths, and a lower one may exist. Moves between sites and conformers are taken to be faster than the step. One calculator jumped between all these structures, which is the likely cause of any warning on its trajectory's energy.", "known_errors": ["Against 15 barriers of small molecules on Ru, Rh, Ir and NiAl, derived from measurements (three are those of functionals that match molecular beams, one of them RPBE), the mean absolute error was 0.41 eV (46% of the mean size) in rev-vdW-DF2, 0.50 (55%) in r²SCAN+rVV10, 0.35 (39%) in optB88-vdW and 0.16 (18%) in RPBE. On average rev-vdW-DF2 put the 7 from the gas 0.56 eV (77%) too low, the 5 splittings on the surface 0.29 eV (31%) too low and the 3 recombinations 0.28 eV (22%) too high. In rev-vdW-DF2, 29 differences between them of over 0.2 eV (0.87 on average) were 58% off, and 86% had the right sign. So rev-vdW-DF2 missed our pass mark (0.2 eV and 25%, with differences under 50% off and 85% right in sign). RPBE met it. Trends between faces are barely tested. No measured case had a halogen, a precursor or a large ligand, or was on Mo or a silicide.", "In all 26 whole reactions that were checked against tabulated enthalpies (of metal halides, carbonyls and RuO₄), all four methods put the way from the gaseous precursor to the film too far uphill, by a mean 1.6 to 1.9 eV a molecule (47% to 57% of the mean size). Their spread doesn't show this error, and how it's shared among the steps is unknown.", "A random 162 steps were searched again on PET-MAD alone, about three times as hard and from another seed. In rev-vdW-DF2 its top was over 0.1 eV lower (about 14% of a typical barrier) in 24, and that much higher in 11. Only 10 of the lower ones were converged saddles that lead to the products, and those were at most 0.5 eV lower.", "As a test of the program alone, VASP made r²SCAN+rVV10 single points on the same structures for 1099 steps of smaller fragments without spin. Its barriers differed from our DFT code's by a mean 0.004 eV (0.6% of their mean size), and by at most 0.03."], "outcome": "The top is a saddle that was converged on DFT's forces, with a negative curvature along its mode. DFT relaxations from its two sides gave the structures before and after it. Those could stop at 0.05 eV/Å, so either may be a shelf and no true minimum.", "top_above_the_reactants_eV": {"rev-vdW-DF2": 1.37, "r²SCAN+rVV10": 1.45, "optB88-vdW": 1.39, "RPBE": 1.55, "range": "0.18 eV, 12% of their mean size (0.08 eV without RPBE)"}, "reaction_energy_eV": {"rev-vdW-DF2": 1.36, "r²SCAN+rVV10": 1.5, "optB88-vdW": 1.35, "RPBE": 1.43, "range": "0.15 eV, 11% of their mean size (0.15 eV without RPBE)", "signs": "agree"}, "rates": {"about": "By transition-state theory, at kT/h over the highest in free energy of the top and the two sides, with no tunnelling, diffusion or count of equivalent paths. Where two fragments meet, a constant is per site, and is to be multiplied by both coverages. The adsorbate's atoms vibrate harmonically on a rigid slab, with imaginary modes and those under 50 cm⁻¹ raised to that, which understates the entropy of what is loosely bound.", "°C": [200, 300, 400], "forward": {"rev-vdW-DF2_zero_point_change_to_the_top_eV": -0.02, "rev-vdW-DF2_prefactor_over_the_top_at_300_°C_per_s": "1.1e+12", "log10_rate_constant_per_s": {"rev-vdW-DF2": [-2.3, 0.2, 2.0], "r²SCAN+rVV10": [-3.2, -0.5, 1.4], "optB88-vdW": [-2.5, 0.0, 1.8], "RPBE": [-4.2, -1.4, 0.6], "range": [1.9, 1.6, 1.4], "range_without_RPBE": [0.9, 0.7, 0.6]}}, "backward": {"rev-vdW-DF2_zero_point_change_to_the_top_eV": -0.01, "rev-vdW-DF2_prefactor_over_the_top_at_300_°C_per_s": "1.2e+12", "log10_rate_constant_per_s": {"rev-vdW-DF2": [12.1, 12.1, 12.1], "r²SCAN+rVV10": [12.7, 12.6, 12.5], "optB88-vdW": [11.8, 11.9, 11.9], "RPBE": [11.0, 11.2, 11.3], "range": [1.7, 1.4, 1.2], "range_without_RPBE": [0.9, 0.7, 0.6]}}}, "in_rev-vdW-DF2": {"apart": {"W(CO)2*": "W to 5 Si and 2 W", "W(CO)*": "W to 5 Si and 2 W", "CO*": "C to 1 W"}, "along_the_path": {"before": {"eV_against_the_top_on_the_structures_mesh": -0.01, "parting_W1–C2_Å": 2.35, "bonded": "W to 5 Si and 2 W; C to 1 W"}, "top": {"eV_against_the_top_on_the_structures_mesh": 0.0, "parting_W1–C2_Å": 2.56, "bonded": "W to 5 Si and 2 W; C to 1 W"}, "after": {"eV_against_the_top_on_the_structures_mesh": -0.14, "parting_W1–C2_Å": 3.35, "bonded": "W to 5 Si and 2 W; C to 1 W"}}, "at_the_top": {"bonds_to_the_slab_Å": {"W1–Si(s)": [2.43, 2.53, 2.53, 2.57, 2.62], "W1–W(s)": [3.12, 3.4], "C2–W(s)": [2.0]}, "own_bonds_Å": {"W1–C2": 2.56, "C2–O3": 1.19, "W1–C4": 2.02, "C4–O5": 1.16}, "bader_charge_e": -0.56, "bader_charges_e": {"W1": 0.41, "C2": 0.53, "O3": -1.11, "C4": 0.7, "O5": -1.09}, "work_function_eV": {"clean": 4.63, "with_it": 4.92}, "d_band_centre_of_the_bonded_atoms_when_clean_eV": -0.31, "largest_move_of_a_slab_atom_Å": 0.37, "wavenumbers_cm-1": "45i 44 64 117 128 134 160 331 395 410 424 440 457 1777 1921", "structure_Å": "W1 0.00 0.00 0.75; C2 -0.54 2.49 0.97; O3 -0.38 2.51 2.14; C4 -0.30 -1.22 2.33; O5 -0.51 -1.90 3.24; Si(s) 0.19 0.01 -1.81; W(s) -0.60 2.49 -1.04; W(s) 2.67 -0.77 -1.21; Si(s) -1.47 -1.64 -0.51; Si(s) 1.87 1.48 -0.34; Si(s) -2.25 0.67 0.14; Si(s) 0.97 -2.22 0.01"}}, "notes": ["In r²SCAN+rVV10 the top lies below the reactants or the products, so the barrier is only the rise to the higher of those."], "run_times": ["a search for a fragment's poses with the learned potential PET-MAD (89 atoms): 688 s on 16 vCPUs (AMD EPYC).", "a search for a step's saddles with the learned potential PET-MAD (89 atoms): 2,159 s on 16 vCPUs (AMD EPYC).", "rev-vdW-DF2 search for a saddle and its ends in our DFT code, with the learned potential PET-MAD choosing the steps, 2 runs (89 atoms): 402 to 426 s each on 16 vCPUs (AMD EPYC).", "rev-vdW-DF2 relaxation of a slab in our DFT code (84 atoms): 26 s on 16 vCPUs (AMD EPYC).", "rev-vdW-DF2 single point on a slab in our DFT code, with a search for lower electronic states, 3 runs (84 to 89 atoms): 16 to 282 s each on 16 vCPUs (AMD EPYC).", "r²SCAN+rVV10 single point on a slab in our DFT code, with a search for lower electronic states, 2 runs (84 to 89 atoms): 82 to 155 s each on 16 vCPUs (AMD EPYC).", "optB88-vdW single point on a slab in our DFT code, with a search for lower electronic states, 2 runs (84 to 89 atoms): 29 to 57 s each on 16 vCPUs (AMD EPYC).", "RPBE single point on a slab in our DFT code, with a search for lower electronic states, 2 runs (84 to 89 atoms): 19 to 48 s each on 16 vCPUs (AMD EPYC).", "searches for saddles and their ends with a learned potential, and not DFT (89 atoms): 74 s on one shared H100.", "rev-vdW-DF2 force constants of an adsorbate by finite differences in our DFT code (89 atoms): 649 s on 16 vCPUs (AMD EPYC)."]}